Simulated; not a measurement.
{"formula": "Ta6VOs", "space_group": "I4/mmm", "property": "Mössbauer parameters", "of": {"nucleus": "189Os"}, "method": {"name": "r²SCAN", "program": "dft", "known_error": "These runs use the DFT code's usual PAW data, as the ground state did."}, "notes": ["The parameters are for atoms at rest. Velocities are for the γ ray of 36.2 keV. The coupling is eQVzz, for the ground level's tabulated quadrupole moment Q of +860 mb (Stone, IAEA, INDC(NDS)-0833, 2021).", "The hyperfine field rests on the calculated magnetic order, leaves out its orbital and dipolar parts, which can be as large, and isn't given as a value. It has hardly been tested at this nucleus, and may be several times off.", "The isomer shift is against a source of ¹⁸⁹Ir, from the density at the nucleus by a straight line that is fitted to the measured shifts of 5 sites. So few sites, none of them in an alloy, make the known error itself unsure, and three of them are complex ions, which we calculated in salts of our own choice. We haven't compared this nucleus's calculated couplings with measured ones.", "Spin–orbit coupling is left out, which can move the gradients at and beside Ta and Os. In our tests it moved some heavy elements' by next to nothing, and Bi's in Bi₂Se₃ by over half.", "The gradients are those of the magnetic state, whose order, uneven filling of the orbitals or slight distortion can give a site a gradient or an asymmetry that the structure's symmetry forbids.", "The remaining notes are on the crystal's structure and ground state.", "r²SCAN can give a metal moments that are too large, or that the real one lacks, and can choose the wrong order."], "caution": "Some of these results are doubtful; see the notes after them.", "values": {"sites": {"Os": {"isomer_shift_mm_per_s": -1.33, "quadrupole_coupling_mm_per_s": -1.32, "Vzz_1e21_V_per_m2": -1.86, "asymmetry": 0, "Vzz_axis": "along c", "contact_hyperfine_field_T": null}}}, "structure": {"cell": {"a": 4.552, "c": 13.05}, "sites": [["Ta", "4e", 0, 0, 0.2469], ["Ta", "8g", 0, 0.5, 0.1192], ["V", "2a", 0, 0, 0], ["Os", "2b", 0, 0, 0.5]], "relaxed_in": "r²SCAN", "starting_structure": "a calculated one from the Alexandria database"}, "ground_state": {"method": "r²SCAN", "program": "dft", "energy_above_hull_meV_per_atom": 19, "magnetic_order": "ferromagnetic", "kind_of_order_is_decided_in_this_method": false}, "notes_on_the_results": {"notes": ["At Os, a coarser mesh of k-points changes the quadrupole coupling by 0.07 mm/s.", "At Os the calculation gives a contact hyperfine field of −12.6 T, counted as positive along the crystal's net spin moment.", "By Löwdin's projections in the DFT code, Os's d orbitals hold 6.94 electrons, and dxy + dx²−y² − (dxz + dyz)/2 − dz² is −0.01, with z along the axis of Vzz. These counts move charge from anions to cations, so they compare only between sites with like neighbours, and to about 0.03 electron. A positive imbalance makes Vzz more positive, but uneven p orbitals, which aren't counted, often outweigh it.", "The remaining notes are on the crystal's structure and ground state.", "The magnetic order is undecided, since the lowest states are too close to rank with confidence."]}, "run_times": {"this_property": ["r²SCAN single point with electric field gradients (8 atoms, 3,087 k-points, spin-polarised): 76 s on 16 vCPUs (Intel Xeon).", "r²SCAN single point with electric field gradients on a coarser k-mesh as a check (8 atoms, 1,600 k-points, spin-polarised): 4.2 min on 4 vCPUs (Intel Xeon).", "r²SCAN single point (8 atoms, 1,024 k-points, spin-polarised): 38 s on 16 vCPUs (Intel Xeon).", "Together these used 47 vCPU-minutes."]}}